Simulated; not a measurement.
{"material": "amorphous Hf₅₂La₄₀Al₈ oxide", "family": "amorphous high-κ oxides", "design": {"base": "Hf", "second": "La", "second_percent": 40, "third": "Al", "third_percent": 8, "fourth": null, "fourth_percent": 0, "nitrogen": 0}, "nominal_atomic_percent": {"Al": 2.9, "Hf": 18.84, "La": 14.49, "O": 63.77}, "method": "One cell of this glass, which learned potentials quenched from the melt and DFT then relaxed. One cell's values scatter about the glass's. Springs kept the hot anions from pairing. So fast a quench leaves more disorder than a real glass has, and the composition may really crystallise or unmix. VASP then calculated the cells in r²SCAN+rVV10 at one k-point, without spin. A cell counts as relaxed if no force is over 0.15 eV/Å. A learned potential proposes how the ions follow a strain or a field, and directions in which it slides are pinned. That can leave one cell's modulus a fifth too high. The moduli are Voigt's averages, an upper bound. Neighbours are counted within 1.32 times the cation's usual distance to its three nearest anions, and their means are over the cations. The mean bond length averages each kind of bond's median. The formation energy is from the elements' crystals and molecules, whose runs had their own cutoff and k-meshes, with no correction. The electrons' responses are plain r²SCAN's. The spectrum is of independent electrons on a finer mesh, with the empty bands raised by HSE06's shift. Tauc's line is fitted where α is 30,000 to 200,000 per cm, and no gap is given where it ends well below the cells' lowest transitions. The index is at 633 nm, from ε∞ in a finite field, with that spectrum's dispersion.", "check_against_measurements": {"summary": "Against measurements on dense films and bulk glasses of oxides and oxynitrides, this method's mean error, and its root-mean-square error in a change, were: density 1% low and 5% (45 cases); Young's modulus 18% low and 21% (29 cases); index 1% high and 3% (34 cases); dielectric constant κ 3% low and 37% (76 cases); Tauc gap 13% low and 23% (31 cases, and 1 with no value). Over amorphous materials of all sorts, they were 1% high and 2% for 50 bond lengths, and 1% high and 13% for 53 coordination numbers. No formation energy or thermal conductivity was compared.", "properties": {"density": {"bar": "met", "least_change_taken_as_resolved": "12%"}, "Young's modulus": {"bar": "missed, with an error in a change of 21% (23% among films), against a bar of 11% and 64% for predicting no change", "least_change_taken_as_resolved": "26%"}, "refractive index": {"bar": "missed, with an error in a change of 4.1% among films, against a bar of 3.5% and 19% for predicting no change", "least_change_taken_as_resolved": "7%"}, "dielectric constant κ": {"bar": "missed, with an error in a change of 37% (45% among films), against a bar of 15% and 90% for predicting no change", "least_change_taken_as_resolved": "57%"}, "Tauc gap": {"bar": "missed, with an error in a change of 23%, against a bar of 9% and 39% for predicting no change", "least_change_taken_as_resolved": "26%"}, "mean bond length": {"bar": "missed, with an error in a change of 2.7% among films, against a bar of 2% and 22% for predicting no change", "least_change_taken_as_resolved": "4%"}, "mean coordination number": {"bar": "missed, with an error in a change of 13% (15% among films), against a bar of 10% and 69% for predicting no change", "least_change_taken_as_resolved": "17%"}}}, "known_limit": "In the comparison with measurements, five of nine films with much La or Zr had a calculated κ of 1.6 to 1.8 times the measured one, though two of LaLuO₃ had a third too little. So a rise in κ that comes from adding either may not be real.", "atoms_in_the_cell": {"Al": 3, "Hf": 19, "La": 15, "O": 65}, "density_g_per_cm3": 7.418, "youngs_modulus_gpa": 111.453, "mean_coordination": 6.189, "mean_bond_length_angstrom": 2.251, "formation_energy_ev_per_atom": -3.722, "bulk_modulus_gpa": 101.776, "shear_modulus_gpa": 42.298, "failures": [], "structure_from_the_learned_potential": {"cubic_cell_side_angstrom": 11.416, "positions_angstrom": {"Al": [[11.356, 7.222, 2.8], [7.728, 3.525, 1.998], [4.349, 9.774, 7.226]], "Hf": [[3.892, 10.058, 1.745], [4.561, 8.006, 9.96], [7.428, 10.461, 11.024], [9.104, 3.059, 7.081], [10.235, 8.759, 5.582], [2.973, 6.069, 7.508], [0.622, 0.16, 6.412], [1.825, 1.775, 1.085], [5.139, 1.385, 1.37], [2.697, 4.662, 2.543], [9.775, 1.139, 0.484], [6.075, 0.649, 6.487], [10.087, 8.763, 11.37], [4.944, 6.99, 1.878], [1.404, 9.049, 8.41], [7.186, 8.289, 7.51], [6.678, 5.296, 7.993], [7.719, 6.69, 0.612], [6.793, 2.337, 9.454]], "La": [[0.863, 4.141, 5.658], [0.268, 10.66, 2.943], [10.525, 4.566, 0.7], [2.616, 8.169, 4.555], [1.74, 7.101, 11.353], [0.622, 2.823, 8.986], [5.364, 4.366, 4.911], [3.879, 4.117, 10.587], [3.618, 0.373, 9.604], [10.476, 6.327, 8.627], [3.217, 1.23, 4.638], [6.895, 9.213, 4.235], [8.826, 1.332, 3.947], [8.632, 5.893, 4.579], [9.36, 10.995, 8.308]], "O": [[4.696, 9.786, 8.964], [11.26, 9.703, 7.181], [0.288, 8.319, 4.153], [7.838, 1.394, 7.49], [9.817, 3.217, 5.208], [0.268, 0.567, 0.704], [10.692, 4.205, 7.626], [1.198, 3.673, 1.553], [8.139, 3.769, 8.799], [3.439, 6.382, 9.626], [10.217, 6.897, 6.193], [7.51, 4.39, 6.38], [4.037, 8.347, 0.584], [7.354, 4.236, 3.532], [3.74, 2.875, 1.674], [10.523, 2.626, 10.734], [8.668, 9.439, 6.745], [11.22, 8.611, 9.766], [5.663, 7.273, 8.441], [8.141, 6.684, 8.371], [7.868, 4.705, 0.713], [5.945, 6.914, 11.246], [9.338, 2.708, 1.835], [8.984, 8.428, 4.073], [5.738, 4.127, 9.32], [6.893, 6.944, 2.405], [7.45, 9.695, 9.241], [2.546, 8.891, 10.041], [5.513, 1.231, 8.443], [10.094, 6.036, 2.66], [8.101, 8.828, 0.593], [5.941, 9.667, 6.502], [7.21, 0.035, 4.906], [4.618, 0.119, 2.935], [3.25, 0.28, 0.613], [1.654, 11.172, 8.273], [1.218, 7.082, 8.094], [2.235, 9.463, 2.509], [1.441, 1.961, 6.165], [1.468, 6.339, 2.555], [2.237, 6.148, 5.656], [2.159, 4.326, 7.816], [5.297, 2.114, 10.902], [9.542, 6.82, 11.082], [11.319, 8.383, 1.416], [3.577, 5.652, 0.909], [2.362, 2.311, 10.463], [3.077, 8.584, 7.03], [10.499, 11.18, 5.041], [9.572, 10.672, 10.811], [1.788, 10.654, 5.108], [6.802, 2.047, 2.093], [7.908, 1.062, 10.667], [5.361, 2.134, 5.462], [1.627, 1.121, 2.941], [4.111, 11.388, 6.595], [4.85, 5.301, 6.954], [4.242, 5.881, 3.38], [7.0, 7.255, 5.781], [5.719, 10.825, 0.546], [9.419, 0.002, 2.154], [10.532, 1.433, 7.6], [2.835, 3.686, 4.281], [4.757, 8.641, 3.093], [0.544, 5.329, 10.428]]}}, "structure_relaxed_by_dft": {"cubic_cell_side_angstrom": 11.387, "positions_angstrom": {"Al": [[11.264, 7.194, 2.799], [7.714, 3.492, 1.962], [4.359, 9.761, 7.176]], "Hf": [[3.911, 10.041, 1.762], [4.614, 8.014, 9.951], [7.393, 10.436, 11.002], [9.062, 3.063, 7.081], [10.245, 8.618, 5.593], [2.968, 6.08, 7.537], [0.598, 0.138, 6.325], [1.766, 1.755, 1.064], [5.091, 1.409, 1.367], [2.677, 4.648, 2.522], [9.744, 1.133, 0.45], [6.049, 0.657, 6.45], [10.028, 8.744, 11.322], [4.957, 6.979, 1.895], [1.406, 9.076, 8.413], [7.168, 8.26, 7.499], [6.674, 5.284, 8.001], [7.733, 6.66, 0.671], [6.725, 2.338, 9.439]], "La": [[0.804, 4.19, 5.651], [0.269, 10.593, 2.907], [10.538, 4.551, 0.668], [2.632, 8.093, 4.515], [1.785, 7.28, 0.067], [0.702, 2.585, 8.823], [5.31, 4.394, 4.928], [3.759, 4.149, 10.504], [3.634, 0.3, 9.646], [10.527, 6.27, 8.668], [3.195, 1.267, 4.628], [6.92, 9.179, 4.236], [8.817, 1.343, 3.921], [8.573, 5.821, 4.561], [9.305, 10.957, 8.264]], "O": [[4.782, 9.752, 8.894], [11.253, 9.677, 7.124], [0.307, 8.277, 4.143], [7.789, 1.41, 7.459], [9.789, 3.314, 5.204], [0.257, 0.497, 0.699], [10.69, 4.13, 7.676], [1.165, 3.646, 1.569], [8.1, 3.769, 8.789], [3.428, 6.456, 9.615], [10.264, 6.742, 6.134], [7.461, 4.362, 6.37], [4.097, 8.347, 0.582], [7.288, 4.168, 3.503], [3.715, 2.898, 1.691], [10.585, 2.577, 10.671], [8.684, 9.351, 6.721], [11.247, 8.63, 9.767], [5.7, 7.212, 8.456], [8.188, 6.657, 8.274], [7.849, 4.675, 0.687], [5.972, 6.892, 11.252], [9.335, 2.697, 1.805], [9.01, 8.343, 4.069], [5.683, 4.128, 9.317], [6.886, 6.899, 2.472], [7.456, 9.611, 9.231], [2.626, 9.028, 10.002], [5.487, 1.185, 8.428], [9.991, 6.019, 2.599], [8.062, 8.82, 0.626], [5.961, 9.672, 6.469], [7.224, 0.053, 4.89], [4.611, 0.14, 2.95], [3.222, 0.291, 0.657], [1.599, 11.225, 8.272], [1.212, 7.118, 8.064], [2.222, 9.33, 2.385], [1.387, 1.98, 6.179], [1.398, 6.292, 2.568], [2.221, 6.121, 5.682], [2.182, 4.336, 7.945], [5.226, 2.101, 10.858], [9.485, 6.82, 11.001], [11.214, 8.369, 1.433], [3.579, 5.662, 0.924], [2.337, 2.269, 10.442], [3.087, 8.568, 7.007], [10.472, 11.178, 4.968], [9.528, 10.65, 10.743], [1.804, 10.621, 5.049], [6.809, 2.002, 2.019], [7.875, 1.066, 10.62], [5.335, 2.153, 5.43], [1.597, 1.113, 2.929], [4.09, 11.368, 6.551], [4.83, 5.312, 6.967], [4.166, 5.934, 3.412], [6.94, 7.23, 5.751], [5.648, 10.799, 0.497], [9.365, 11.377, 2.116], [10.449, 1.381, 7.502], [2.79, 3.697, 4.281], [4.775, 8.644, 3.107], [0.625, 5.534, 10.569]]}}, "run_times": ["melt and quench on the learned potential PET-MAD-S 1.6 (with VASP's single points, to correct its pressure), 6 runs (97 to 102 atoms): 9,410 to 12,057 s each on 4 vCPUs (AMD EPYC).", "r²SCAN+rVV10 relaxation in VASP, 6 runs (97 to 102 atoms): 642 to 1,623 s each on 16 vCPUs (AMD EPYC, Intel Xeon).", "r²SCAN response to a field in VASP, 4 runs (97 to 102 atoms): 1,830 to 4,973 s each on 16 vCPUs (AMD EPYC).", "r²SCAN+rVV10 force constants in VASP, 4 runs (97 to 102 atoms): 1,244 to 1,667 s each on 16 vCPUs (AMD EPYC).", "r²SCAN+rVV10 elastic constants in VASP, 6 runs (97 to 102 atoms): 1,741 to 2,654 s each on 16 vCPUs (AMD EPYC, Intel Xeon).", "HSE06 levels in VASP, 4 runs (97 to 102 atoms): 216 to 763 s each on 16 vCPUs (AMD EPYC).", "r²SCAN optical spectrum in VASP, 4 runs (97 to 102 atoms): 923 to 2,416 s each on 16 vCPUs (AMD EPYC, Intel Xeon)."]}